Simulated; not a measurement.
{"formula": "BiCuPtS3", "space_group": "P2_12_12_1", "property": "point defect", "of": {"defect": "N on S's site", "site": ["S", "4a", 0.2392, 0.1266, 0.9109]}, "method": {"name": "DD-RSH-CAM supercell at one k-point, with the atoms held where r²SCAN left them after a search in PBEsol, and corrected for its size", "program": "VASP 6.6.1, with our DFT code for the band gap and the permittivities, and pydefect 0.10.1 for the correction", "known_error": "Four deep acceptors' levels were 0.4 to 1.2 eV deeper than measured."}, "notes": ["Charges from +1 to −1 were calculated, in a supercell of 96 atoms whose images lie 12.6 Å apart. There, at one mean-value k-point, away from Γ, VASP relaxed twelve defect structures with PBEsol, and then, with r²SCAN, the best at each charge that the defect held. A relaxation stops, often at its first step in the second functional, once it is predicted to gain under 4 meV more in the first or 8 meV in the second, and that gain is counted. One that runs out of steps may have up to 50 meV left. The size correction (after Kumagai and Oba) uses a static permittivity of 26 to 30 by axis. Of three sites it is on the one that is lowest at a charge of −1, by 0.04 and 0.17 eV in PBEsol. Its other charges were started only there, and on another site its levels may differ.", "Only the nearest neighbours are listed, so longer bonds may be left out.", "The remaining notes are on the crystal's structure and ground state.", "The ground state's band edges weren't searched for again with spin–orbit coupling, so its gap with that may be too wide. The ground state's two gaps alone don't show whether spin–orbit coupling has inverted the bands.", "r²SCAN puts Cu's and Ag's filled d levels too high, so such a compound's gap is typically 0.6 to 1.1 eV too narrow, and can close.", "With spin–orbit coupling a gap in r²SCAN is usually too narrow, unless the bands are inverted, so it needn't be nearer the real one than the gap without."], "caution": "Some of these results are doubtful; see the notes after them.", "values": {"host_band_gap_eV": 1.34, "stable_charges": [1, -1], "further_charges_may_be_stable": true, "transition_levels": [{"charges": "+1/-1", "above_valence_band_eV": 0.09, "below_conduction_band_eV": 1.25}]}, "structure": {"cell": {"a": 4.951, "b": 7.755, "c": 12.642}, "sites": [["Bi", "4a", 0.0901, 0.1191, 0.1307], ["Cu", "4a", 0.0226, 0.119, 0.4389], ["Pt", "4a", 0.0049, 0.6324, 0.7496], ["S", "4a", 0.2342, 0.6357, 0.9127], ["S", "4a", 0.2392, 0.1266, 0.9109], ["S", "4a", 0.2379, 0.3809, 0.704]], "relaxed_in": "r²SCAN", "starting_structure": "a calculated one from the Materials Project"}, "ground_state": {"method": "r²SCAN", "program": "our DFT code", "energy_above_hull_meV_per_atom": 0, "magnetic_order": "none"}, "notes_on_the_results": {"notes": ["VASP then ran DD-RSH-CAM on three of the defect's structures and on the perfect cell, with the atoms held. Those are the states that were stable in r²SCAN or might become so, and the hybrid hasn't tested any other charge. The valence-band top is the perfect cell's highest level, moved by r²SCAN's step from its k-point to the true top, and the gap of 1.3 eV is DD-RSH-CAM's by our DFT code. These values leave out spin–orbit coupling, which narrows the ground state's gap by 0.21 eV. DD-RSH-CAM's share of exact exchange falls from 100% at short range to 6% at long range, which is the inverse of the crystal's electronic permittivity, and is half way between at 0.4 Å. Where a band edge is made of d levels whose shell isn't full, DD-RSH-CAM's gap can be far too wide: by 1 to 3 eV in the monoxides from MnO to NiO (Liu et al., 2020, J. Phys.: Condens. Matter 32, 015502). In our tests it is 0.7 eV too wide in TiO₂, whose shell is empty, and in LiCoO₂, whose cobalt has no moment, it is 6.5 eV where HSE06 gives 4.2. In our tests DD-RSH-CAM gives Cu₂O its measured gap, but makes those of CuCl, CuBr and CuI 0.5 to 0.8 eV too wide.", "As the Fermi level rises through the gap, the defect's charge goes from +1 to −1. (+1/−1) lies 0.09 eV above the valence-band top and 1.25 eV below the conduction-band bottom. It takes more than one electron at once, but there the charge 0 lies 0.07 eV higher by a hydrogen-like estimate, so near that a negative U isn't shown.", "Counting from the valence-band top, the study from r²SCAN's energies, in HSE06's gap of 1.3 eV, has (0/−1) shallow, about 0.012 eV from the valence-band top by a hydrogen-like model.", "At a charge of −1, it has 1 Cu at 2.01 Å, 1 Pt at 2.16 Å and 2 Bi at 2.25 to 2.36 Å, where S had 1 Cu at 2.27 Å, 1 Pt at 2.36 Å and 2 Bi at 2.68 to 2.88 Å. At a charge of +1, it has 1 S at 1.66 Å, 1 Pt at 2.15 Å and 1 Bi at 2.22 Å, where S had 1 Cu at 2.27 Å, 1 Pt at 2.36 Å and 2 Bi at 2.68 to 2.88 Å (of which 1 Bi is now 4.39 Å away and 1 Cu is now 4.05 Å away), and lies 1.7 Å off the site, and one Cu atom has moved 0.7 Å away from the defect's site.", "In DD-RSH-CAM some of the charge is in a band at a charge of 0, so that state is left out.", "These further numbers aren't settled. A state at a charge of 0 isn't counted, since some of the charge is in a band. If it is counted, then by DD-RSH-CAM's own states, at +1, 0 and −1, (0/−1) lies 0.18 eV above the valence-band top. The energy of so spread a hole depends on the cell. At its one k-point, the perfect crystal's highest filled level lies 0.07 eV below the valence-band top, and the hole gains up to 0.09 eV by exchange with itself.", "A charge of 0 came out stable in r²SCAN, and here its energy is only an estimate, so the level that skips it may be false.", "The level (+1/−1) lies so near the valence-band top that the charge +1 may not be stable."]}, "run_times": {"this_property": ["Our DFT code, r²SCAN DFPT permittivity and Born charges with their ground state (24 atoms, 96 k-points, 288-point k-mesh for the density and further k-points of its own for the field's response): 5.6 min on 16 vCPUs (AMD EPYC).", "Our DFT code, RPA@r²SCAN dielectric matrix at one q-point with its ground state (24 atoms, 2 k-points, 2,025 empty bands, 150 eV screening cutoff): 95 s on 16 vCPUs (AMD EPYC).", "Our DFT code, DD-RSH-CAM single point (24 atoms, 54 k-points): 5.8 min on 32 vCPUs (AMD EPYC).", "Our DFT code, DD-RSH-CAM's screened stand-in single point with band energies (24 atoms, 54 k-points, bands at 7 k-points): 8.5 min on 32 vCPUs (AMD EPYC).", "Our DFT code, r²SCAN single point (24 atoms, 24 k-points): 28 s on 4 vCPUs (AMD EPYC).", "Our DFT code, HSE06 single point with band energies (24 atoms, 54 k-points, bands at 7 k-points): 7.6 min on 32 vCPUs (AMD EPYC).", "Our DFT code, r²SCAN single point with band energies (24 atoms, 48 k-points, bands at 4 k-points): 53 s on 4 vCPUs (AMD EPYC).", "Our DFT code, r²SCAN DFPT Γ-point phonons, permittivity and Born charges with their ground state (24 atoms, 96 k-points, 288-point k-mesh for the density and further k-points of its own for the field's response): 14 min on 16 vCPUs (AMD EPYC).", "pydefect, finite-size charge corrections, 13 runs: 2 to 3 s each on 4 vCPUs, summing to 32 s.", "Its runs, timed or not, include those on the perfect crystal, and the semilocal search for the defect's structures."]}}